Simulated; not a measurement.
{"formula": "Sc6RhAl2", "space_group": "P-62m", "property": "orbital make-up of the electronic states", "method": {"name": "r²SCAN, with Löwdin's projections of the states", "program": "our DFT code", "known_error": "In our tests on 61 crystals, our DFT code and VASP agreed within 0.05 eV on a centre and 1 point on a share nine times in ten, but another choice of orbitals often changes a share by 10 to 60% of itself, and typically moves a centre by 0.1 eV, or by 0.3 for an early metal's d and 0.7 for a metal's p."}, "notes": ["Our DFT code projects the states on free atoms' orbitals, made orthogonal by Löwdin's method, and our own script averages over energy, so counts and shares are approximate.", "A shell's centre is the mean energy of the middle 80% of its filled states, over all its element's atoms, and its marks are the means around their 10% and 90% points. Its count includes its share of the bonds, so a formally empty shell has one too.", "Energies are from the Fermi level, and states are counted down to −12 eV, or −17 for Sc 3d and Al 3p. A shell may have gaps between its marks, so its centre is a mean and needn't be a level. Weight in a distant band can pull a mark far out, and the centre too.", "Densities of states are of both spins, and are converged to about 5%, except beside narrow peaks and in dips. Those at the Fermi level are averaged over about 0.1 eV, so beside a steep edge they take in its tail.", "The rest of the states lies in shells that aren't named, such as most elements' outer s, or in no orbital, as between the atoms. Most metals' empty p shells aren't projected on, so their neighbours' counts and shares take in part of that weight.", "The d shell of Sc is wide enough to take in part of the neighbours' states, so its weight in the filled states and at the Fermi level can be too high.", "The remaining notes are on the crystal's structure and ground state.", "r²SCAN can give a metal moments that are too large, or that the real one lacks, and can choose the wrong order."], "structure": {"cell": {"a": 8.018, "c": 3.465}, "sites": [["Sc", "3f", 0.3969, 0, 0], ["Sc", "3g", 0.7499, 0, 0.5], ["Rh", "1a", 0, 0, 0], ["Al", "2d", "1/3", "2/3", 0.5]], "relaxed_in": "r²SCAN", "starting_structure": "a calculated one from the Alexandria database"}, "values": {"filled_shells": {"Sc 3d": {"electrons_per_atom": 1.8, "centre_eV": -1.33, "lower_mark_eV": -3.4, "upper_mark_eV": -0.2}, "Rh 4d": {"electrons_per_atom": 8.4, "centre_eV": -2.85, "lower_mark_eV": -3.4, "upper_mark_eV": -1.9}, "Al 3p": {"electrons_per_atom": 2.7, "centre_eV": -1.75, "lower_mark_eV": -4.0, "upper_mark_eV": -0.5}}, "states_at_the_fermi_level_per_eV_per_atom": 0.76, "mean_states_per_eV_per_atom_in_ranges_from_the_fermi_level": {"−1.5 to 0 eV": 0.84, "−0.3 to 0 eV": 1.12, "0 to 0.3 eV": 0.75, "0 to 1.5 eV": 0.94}, "shares_at_the_fermi_level_percent": {"Sc 3d": 71, "Al 3p": 11, "Rh 4d": 3, "the rest": 14}, "states_at_the_fermi_level_per_eV_per_atom_of_its_element": {"Sc 3d": 0.81, "Rh 4d": 0.22, "Al 3p": 0.39}}, "ground_state": {"method": "r²SCAN", "program": "our DFT code", "energy_above_hull_meV_per_atom": 40, "magnetic_order": "ferromagnetic"}, "notes_on_the_results": {"notes": ["Within 1.5 eV of the Fermi level the density of states, per eV and atom and averaged over about 0.1 eV, is highest (1.27) at +0.55 eV. Within 1.5 eV of the Fermi level it is lowest (0.47) at the lower end of that range."]}, "run_times": {"this_property": ["Our DFT code, r²SCAN single point with density of states (9 atoms, 250 k-points, 1,900-point k-mesh for the density of states, spin-polarised): 45 s on 16 vCPUs (AMD EPYC)."]}}